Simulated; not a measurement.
{"formula": "Ni14SnSb", "space_group": "P4/mmm", "property": "Mössbauer parameters", "of": {"nucleus": "119Sn"}, "method": {"name": "r²SCAN", "program": "dft", "known_error": "In our tests its isomer shifts missed 27 measured ones by 0.12 mm/s on average, and its splittings were typically a quarter off, and too large for tin(II)."}, "notes": ["The parameters are for atoms at rest. Velocities are for the γ ray of 23.87 keV. The splitting has the sign of eQVzz, for the excited level's tabulated quadrupole moment Q of −132 mb (Stone, IAEA, INDC(NDS)-0833, 2021).", "The hyperfine field rests on the calculated magnetic order, leaves out its orbital and dipolar parts, and isn't given as a value. At Sb in Pd₂MnSb it was 15% too large (Phys. Rev. C 13, OSTI 7362589).", "The isomer shift is against CaSnO₃ or SnO₂, from the density at the nucleus by a straight line that is fitted to the measured shifts of 27 sites. How well it ranks similar crystals hasn't been tested.", "Spin–orbit coupling is left out, which can move the gradients at and beside Sn and Sb. In our tests it moved some heavy elements' by next to nothing, and Bi's in Bi₂Se₃ by over half.", "The gradients are those of the magnetic state, whose order, uneven filling of the orbitals or slight distortion can give a site a gradient or an asymmetry that the structure's symmetry forbids.", "The remaining notes are on the crystal's structure and ground state.", "r²SCAN can give a metal moments that are too large, or that the real one lacks, and can choose the wrong order."], "caution": "The crystal's structure or ground state is in some doubt; see the notes after the results.", "values": {"sites": {"Sn": {"isomer_shift_mm_per_s": 1.35, "quadrupole_splitting_mm_per_s": -0.17, "Vzz_1e21_V_per_m2": 2.05, "asymmetry": 0, "Vzz_axis": "along c", "contact_hyperfine_field_T": null}}}, "structure": {"cell": {"a": 5.104, "c": 7.118}, "sites": [["Ni", "1a", 0, 0, 0], ["Ni", "1c", 0.5, 0.5, 0], ["Ni", "2e", 0, 0.5, 0.5], ["Ni", "2f", 0, 0.5, 0], ["Ni", "8r", 0.2504, 0.2504, 0.2324], ["Sn", "1b", 0, 0, 0.5], ["Sb", "1d", 0.5, 0.5, 0.5]], "relaxed_in": "r²SCAN", "starting_structure": "a calculated one from the Alexandria database"}, "ground_state": {"method": "r²SCAN", "program": "dft", "energy_above_hull_meV_per_atom": 50, "magnetic_order": "antiferromagnetic", "kind_of_order_is_decided_in_this_method": false}, "notes_on_the_results": {"notes": ["At Sn, a coarser mesh of k-points changes the quadrupole splitting by 0.01 mm/s.", "At Sn the calculation gives a contact hyperfine field of zero.", "By Löwdin's projections, Sn's valence shell holds 1.45 s and 3.17 p electrons, of which the p orbital along the axis of Vzz holds 1.08 electrons, and the two across it 1.05 each on average. These counts move charge from anions to cations, so they compare only between sites with like neighbours, and to about 0.03 electron. In our tests an imbalance of under 0.2 electron followed the gradient poorly. In a few test crystals an s electron was worth about +3.6 mm/s of shift, and a p electron −0.4.", "The remaining notes are on the crystal's structure and ground state.", "The magnetic order is undecided, since the lowest states are too close to rank with confidence."]}, "run_times": {"this_property": ["r²SCAN single point with electric field gradients, 2 runs (32 atoms, spin-polarised): 1.7 min (128 k-points) and 1.9 min (294 k-points) on 16 vCPUs (Intel Xeon).", "r²SCAN single point (32 atoms, 588 k-points, spin-polarised): 3.0 min on 16 vCPUs (Intel Xeon).", "Together these used 1.8 vCPU-hours."]}}